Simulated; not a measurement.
{"material": "amorphous SiO₂/largely crystalline HfO₂ with an oxide layer of 75% Al and 25% Ho", "family": "dipole layers between amorphous silica and largely crystalline hafnia", "design": {"dopant": "Al", "codopant": "Ho", "share": 25}, "added_cations_1e14_per_cm2": {"Al": 5.44, "Ho": 1.81}, "method": "Learned potentials made this structure. NEP89 quenched the two films, and PET-MAD relaxed them, and then, with every mass set to 25 u, melted the middle of the stack at 5000 K, held it at 3200 K for 4.5 ps, cooled it to 1400 K in 9 ps and then to 100 K, and relaxed it. r²SCAN in our DFT code at 500 eV (PAW, Γ point, dipole correction) then relaxed it for up to 12 steps, towards 0.12 eV/Å. Atoms tagged 0 stayed where the potentials put them, and those tagged 2 moved as one body. The undoped stacks' and crystalline oxides' values were calculated beforehand in our DFT code, with the same PAW files. A threshold shift is the vacuum step of a blank, which is the same stack with a layer of HfO₂, less this stack's. The learned potential is poor for open 4f shells, so it melted Y in place of Ho, and only the DFT relaxation tells the two apart. There Ho is trivalent, with its 4f electrons held in the core, so their levels are left out of the gap.", "check_against_measurements": "This method missed its check: for six elements, differences between mean shifts were 0.32 V off, where 0.25 was allowed and predicting no change gives 0.44. That supports a large change's direction, and not its size. The other quantities are unchecked. Measured with Al alone, in other stacks: +40 mV for each 10¹⁴/cm² (Suarez-Segovia et al., IEEE Electron Device Letters), and +0.12 V for 0.56 nm of its oxide (Zheng et al., IEEE Transactions on Electron Devices, 2022). No measured shift was compared for Ho.", "limits": "There is no silicon channel, gate metal or fixed charge, and the layer was put at the interface by hand. The potentials have no explicit long-range electrostatics. PET-MAD's energies favour large dipoles more than r²SCAN's do, so it probably exaggerates differences between layers. The slab's free faces can set its gap. The melt's height is fixed by an assumed volume for each oxide, which the added thickness mostly repeats.", "note": "This is one small glass. Its step scatters from glass to glass by 0.6 to 1.2 V, depending on the layer, so only the mean of many is a prediction. A state's shares are as our DFT code divides it among the atoms, and another division would give other shares.", "caution": "Some of these results are doubtful; see the notes after them.", "zero_of_the_shifts": "The blank only adds HfO₂ to HfO₂, which should shift nothing, yet its vacuum step lies 0.26 ± 0.05 V from that of the stack with no layer, for an unknown cause. So the zero of these shifts is unsure by about that much, and those from the blank were mostly more negative than the measured ones.", "threshold_shift_of_all_cells_V": {"mean": 0.084, "standard_error": 0.072, "cells": 127, "mean_from_the_stack_with_no_layer": 0.348}, "r2SCAN": {"vacuum_step_hafnia_less_silica_eV": -2.232, "slab_gap_eV": 3.771, "highest_filled_state_shares": {"Si": 0.03, "O": 0.95, "Hf": 0.0, "Al": 0.01, "Ho": 0.0}, "lowest_empty_state_shares": {"Si": 0.0, "O": 0.41, "Hf": 0.59, "Al": 0.0, "Ho": 0.0}, "threshold_shift_V": 0.257, "largest_force_left_eV_per_angstrom": 0.093, "dopants": {"Al": {"effective_coordination_number": 4.32, "oxygen_bond_angstrom": 1.81, "share_of_its_oxygens_on_Si": 0.35, "share_of_its_oxygens_on_Hf": 0.55}, "Ho": {"effective_coordination_number": 4.3, "oxygen_bond_angstrom": 2.227, "share_of_its_oxygens_on_Si": 0.56, "share_of_its_oxygens_on_Hf": 0.33}}, "Si_O_Si_bridges": 39, "oxygens_on_one_Si": 18, "O_O_bonds": 0}, "structure_from_the_learned_potentials": {"cell_angstrom": [10.5, 10.5, 29.0], "elements": "Si Si O O O Si O Si Si O O Si O O Si O O O O O O Si O O Si Si Si Si O O O Si O O O O Si O Si O O O O O Si O O O Si O O Si O Si O O Si O O O Si O Si O O O O O Si O Si O O O O Hf O Hf O Hf O O Hf O Hf Hf O O Hf O O O Hf O Hf O Hf O O O Hf O Hf O Hf Hf O Hf O O O O O O O O O O O O Hf O O O O Hf Hf O O Hf O O O Hf Hf Hf O Hf O O Hf O O O Al O Al O Al O Ho O Al O Al O O Ho O O Al O O O", "tags": "01101100010001111011011010111101100111011111110010010011101000001100010021211111222212222112121221111122111221211121212122121212122221222111221111111111111111111111", "positions_angstrom": [[5.265, 9.789, 6.427], [7.611, 5.713, 9.506], [1.452, 4.962, 14.054], [4.364, 3.748, 6.832], [8.549, 4.89, 10.533], [0.867, 3.795, 13.128], [2.082, 4.79, 7.482], [4.171, 7.804, 8.44], [0.012, 1.104, 7.154], [4.507, 8.994, 12.396], [4.382, 6.175, 8.16], [0.307, 8.926, 6.162], [2.952, 1.602, 7.637], [5.527, 4.471, 19.865], [8.915, 9.174, 11.144], [10.085, 0.454, 15.132], [7.798, 7.597, 17.841], [5.263, 8.869, 7.804], [6.916, 2.608, 18.369], [8.579, 10.5, 10.284], [6.665, 4.502, 8.952], [3.592, 7.964, 11.555], [1.835, 2.957, 9.329], [0.81, 10.486, 6.265], [8.626, 1.51, 10.825], [8.231, 9.89, 6.399], [1.102, 9.21, 12.77], [7.266, 7.041, 12.131], [6.343, 5.654, 15.782], [1.87, 0.152, 12.888], [0.596, 0.721, 8.652], [9.124, 7.405, 16.861], [10.353, 2.937, 14.14], [3.448, 6.298, 5.791], [4.139, 8.991, 5.501], [7.584, 8.684, 12.005], [2.552, 1.321, 12.006], [7.28, 2.217, 10.352], [2.056, 1.378, 8.97], [1.999, 8.277, 11.822], [9.31, 8.095, 10.005], [8.837, 1.38, 12.394], [6.826, 6.663, 10.591], [8.889, 6.56, 15.535], [9.915, 4.07, 10.456], [4.128, 1.56, 12.477], [1.498, 8.148, 5.371], [10.365, 4.466, 8.958], [5.554, 3.006, 19.156], [6.758, 9.815, 5.74], [2.825, 8.132, 7.582], [6.163, 3.225, 9.818], [8.307, 6.558, 8.252], [2.994, 7.885, 5.974], [3.942, 8.141, 9.97], [2.593, 0.842, 10.422], [5.094, 2.949, 12.602], [8.932, 0.849, 6.791], [10.15, 9.404, 12.119], [9.318, 9.075, 5.473], [3.603, 5.219, 7.052], [0.397, 2.699, 7.043], [4.455, 2.186, 7.438], [5.073, 0.924, 6.601], [5.304, 3.605, 11.131], [0.176, 4.443, 11.812], [5.297, 2.321, 8.837], [10.45, 8.149, 7.58], [1.056, 3.74, 8.152], [8.48, 6.33, 12.889], [9.045, 8.014, 8.41], [8.076, 9.159, 7.832], [2.177, 5.755, 23.569], [4.57, 4.118, 13.53], [9.172, 5.755, 23.566], [0.377, 3.352, 19.28], [5.696, 7.081, 19.348], [3.773, 6.044, 19.419], [2.065, 8.774, 16.406], [6.203, 8.768, 18.245], [9.165, 2.945, 23.625], [2.171, 0.504, 23.575], [0.423, 1.796, 23.203], [0.427, 0.543, 21.62], [7.589, 0.883, 19.525], [9.179, 9.634, 22.106], [9.177, 0.506, 23.577], [0.422, 3.269, 21.817], [3.924, 7.044, 23.201], [7.795, 4.996, 17.982], [3.865, 5.711, 17.518], [5.674, 8.194, 23.628], [7.626, 6.14, 19.496], [5.67, 0.504, 23.562], [3.59, 0.908, 19.602], [7.432, 0.537, 21.619], [2.175, 4.382, 22.098], [9.494, 4.682, 19.963], [1.938, 4.708, 19.853], [0.323, 3.604, 17.386], [7.262, 3.79, 16.532], [1.793, 1.871, 19.523], [9.17, 4.38, 22.1], [7.41, 5.791, 21.619], [0.389, 0.243, 19.389], [4.106, 1.76, 16.405], [8.607, 2.098, 16.239], [5.667, 4.384, 22.102], [2.177, 2.947, 23.626], [9.448, 8.976, 16.454], [2.174, 8.197, 23.627], [7.42, 0.252, 14.77], [2.194, 9.929, 19.976], [1.883, 2.715, 12.43], [7.429, 8.515, 21.816], [5.567, 1.77, 20.194], [5.67, 5.752, 23.58], [9.495, 1.852, 19.428], [3.912, 0.535, 21.614], [5.921, 9.826, 19.888], [5.675, 9.626, 22.098], [5.667, 2.945, 23.626], [4.951, 8.172, 16.759], [3.925, 8.511, 21.809], [9.106, 9.946, 19.957], [3.919, 1.795, 23.195], [0.399, 2.174, 16.002], [3.921, 3.259, 21.801], [4.161, 2.641, 18.356], [7.424, 7.044, 23.203], [0.427, 8.515, 21.806], [0.429, 5.792, 21.614], [7.417, 3.265, 21.807], [0.44, 6.483, 19.602], [0.427, 7.048, 23.197], [2.176, 9.633, 22.1], [3.928, 5.788, 21.617], [8.262, 2.077, 14.09], [0.578, 0.414, 17.39], [7.889, 4.046, 14.581], [7.42, 1.798, 23.197], [9.179, 8.195, 23.629], [5.598, 2.874, 15.985], [7.435, 10.387, 17.697], [4.831, 6.396, 16.234], [4.316, 0.044, 15.269], [4.497, 5.856, 13.377], [2.268, 7.277, 19.529], [8.494, 0.135, 16.173], [9.194, 7.25, 19.986], [5.618, 10.418, 13.465], [9.808, 2.456, 10.314], [7.661, 5.846, 14.423], [3.743, 6.544, 14.855], [3.673, 9.375, 16.451], [3.772, 6.427, 11.946], [6.153, 6.624, 13.306], [1.567, 6.66, 15.277], [4.029, 0.054, 17.797], [2.348, 2.19, 15.754], [0.561, 9.622, 15.871], [0.881, 8.591, 14.273], [6.372, 2.118, 13.182], [10.495, 6.813, 17.568]]}, "structure_after_r2SCAN": {"cell_angstrom": [10.5, 10.5, 29.0], "elements": "Si Si O O O Si O Si Si O O Si O O Si O O O O O O Si O O Si Si Si Si O O O Si O O O O Si O Si O O O O O Si O O O Si O O Si O Si O O Si O O O Si O Si O O O O O Si O Si O O O O Hf O Hf O Hf O O Hf O Hf Hf O O Hf O O O Hf O Hf O Hf O O O Hf O Hf O Hf Hf O Hf O O O O O O O O O O O O Hf O O O O Hf Hf O O Hf O O O Hf Hf Hf O Hf O O Hf O O O Al O Al O Al O Ho O Al O Al O O Ho O O Al O O O", "tags": "01101100010001111011011010111101100111011111110010010011101000001100010021211111222212222112121221111122111221211121212122121212122221222111221111111111111111111111", "positions_angstrom": [[5.265, 9.789, 6.427], [7.616, 5.71, 9.498], [1.577, 4.997, 13.986], [4.364, 3.748, 6.832], [8.547, 4.887, 10.541], [0.997, 3.828, 13.057], [2.082, 4.79, 7.482], [4.171, 7.804, 8.44], [0.012, 1.104, 7.154], [4.596, 8.985, 12.402], [4.382, 6.175, 8.16], [0.307, 8.926, 6.162], [2.952, 1.602, 7.637], [5.802, 4.473, 19.784], [8.967, 9.191, 11.125], [10.309, 0.451, 15.071], [8.039, 7.631, 17.786], [5.263, 8.869, 7.804], [7.206, 2.645, 18.299], [8.66, 10.502, 10.234], [6.665, 4.502, 8.952], [3.66, 7.983, 11.552], [1.835, 2.955, 9.327], [0.81, 10.486, 6.265], [8.668, 1.508, 10.781], [8.231, 9.89, 6.399], [1.172, 9.249, 12.735], [7.311, 7.087, 12.09], [6.537, 5.645, 15.738], [1.899, 0.213, 12.87], [0.596, 0.721, 8.652], [9.342, 7.423, 16.776], [10.525, 2.926, 14.059], [3.448, 6.298, 5.791], [4.139, 8.991, 5.501], [7.603, 8.745, 11.977], [2.642, 1.34, 11.978], [7.31, 2.193, 10.311], [2.056, 1.378, 8.97], [2.075, 8.348, 11.771], [9.327, 8.085, 10.006], [8.881, 1.342, 12.348], [6.848, 6.69, 10.569], [9.037, 6.594, 15.46], [9.931, 4.091, 10.454], [4.226, 1.537, 12.458], [1.498, 8.148, 5.371], [10.365, 4.466, 8.958], [5.833, 3.008, 19.076], [6.758, 9.815, 5.74], [2.825, 8.132, 7.582], [6.188, 3.211, 9.802], [8.307, 6.558, 8.252], [2.994, 7.885, 5.974], [3.993, 8.148, 9.97], [2.644, 0.847, 10.404], [5.173, 2.938, 12.592], [8.932, 0.849, 6.791], [10.199, 9.393, 12.115], [9.318, 9.075, 5.473], [3.603, 5.219, 7.052], [0.397, 2.699, 7.043], [4.455, 2.186, 7.438], [5.073, 0.924, 6.601], [5.36, 3.609, 11.129], [0.224, 4.474, 11.788], [5.297, 2.321, 8.837], [10.45, 8.149, 7.58], [1.056, 3.74, 8.152], [8.574, 6.437, 12.821], [9.045, 8.014, 8.41], [8.076, 9.159, 7.832], [2.474, 5.771, 23.476], [4.654, 4.101, 13.534], [9.47, 5.771, 23.473], [0.677, 3.34, 19.19], [5.955, 7.111, 19.275], [4.051, 6.06, 19.35], [2.311, 8.796, 16.309], [6.422, 8.796, 18.156], [9.463, 2.962, 23.532], [2.469, 0.52, 23.482], [0.721, 1.812, 23.11], [0.725, 0.559, 21.527], [7.879, 0.904, 19.434], [9.476, 9.65, 22.013], [9.475, 0.522, 23.484], [0.72, 3.285, 21.724], [4.222, 7.061, 23.109], [8.093, 5.03, 17.91], [4.152, 5.644, 17.478], [5.971, 8.211, 23.536], [7.903, 6.182, 19.409], [5.967, 0.52, 23.469], [3.902, 0.894, 19.506], [7.73, 0.554, 21.526], [2.473, 4.398, 22.005], [9.795, 4.682, 19.872], [2.241, 4.7, 19.778], [0.578, 3.597, 17.306], [7.517, 3.831, 16.465], [2.093, 1.862, 19.434], [9.467, 4.396, 22.007], [7.708, 5.807, 21.526], [0.686, 0.244, 19.299], [4.367, 1.753, 16.305], [8.831, 2.115, 16.15], [5.965, 4.4, 22.009], [2.474, 2.963, 23.533], [9.676, 8.992, 16.401], [2.472, 8.213, 23.534], [7.594, 0.256, 14.713], [2.494, 9.932, 19.885], [2.033, 2.784, 12.336], [7.726, 8.531, 21.724], [5.869, 1.793, 20.133], [5.967, 5.769, 23.487], [9.786, 1.855, 19.348], [4.21, 0.552, 21.521], [6.173, 9.846, 19.808], [5.973, 9.642, 22.005], [5.964, 2.961, 23.533], [5.183, 8.153, 16.67], [4.223, 8.527, 21.716], [9.398, 9.959, 19.869], [4.217, 1.811, 23.102], [0.63, 2.178, 15.898], [4.219, 3.275, 21.708], [4.45, 2.615, 18.272], [7.721, 7.06, 23.11], [0.725, 8.531, 21.714], [0.726, 5.808, 21.522], [7.714, 3.281, 21.714], [0.715, 6.448, 19.473], [0.725, 7.064, 23.104], [2.474, 9.649, 22.007], [4.226, 5.804, 21.525], [8.38, 2.104, 14.029], [0.849, 0.423, 17.305], [8.083, 4.088, 14.49], [7.717, 1.814, 23.105], [9.477, 8.211, 23.536], [5.897, 2.821, 15.929], [7.682, 10.404, 17.623], [5.027, 6.383, 16.176], [4.563, 0.039, 15.161], [4.58, 5.836, 13.342], [2.528, 7.271, 19.409], [8.713, 0.146, 16.081], [9.507, 7.256, 19.882], [5.813, 10.417, 13.348], [9.843, 2.479, 10.319], [7.811, 5.882, 14.35], [3.883, 6.524, 14.845], [3.926, 9.369, 16.341], [3.797, 6.443, 11.961], [6.234, 6.6, 13.264], [1.728, 6.684, 15.207], [4.329, 0.032, 17.69], [2.589, 2.193, 15.694], [0.79, 9.634, 15.821], [1.024, 8.586, 14.227], [6.472, 2.129, 13.148], [10.738, 6.806, 17.427]]}, "notes_on_the_results": {"known_limit": "Where our DFT code holds a lanthanide's 4f shell in the core, it uses pslibrary's PAW files with an added f projector. That projector was set by agreement with VASP, so a repeat in VASP isn't wholly independent. "}, "run_times": ["melt and quench of 2 cells with the learned potential PET-MAD, 64 runs (164 atoms): 3,241 to 6,886 s each on 4 vCPUs (AMD EPYC, Intel Xeon).", "r²SCAN relaxation in our DFT code, 128 runs (164 atoms): 120 to 968 s each on 16 vCPUs (AMD EPYC, Intel Xeon).", "HSE06 single point in our DFT code, 4 runs (164 atoms): 566 to 756 s each on 16 vCPUs (AMD EPYC, Intel Xeon)."]}